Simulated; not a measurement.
{"formula": "Sr3Ca4Sn4", "space_group": "Immm", "property": "relaxed structure and formation energy", "method": {"name": "r²SCAN", "program": "dft", "known_error": "On alloys and other crystals with few anions or none in our tests, it missed measured formation enthalpies by 0.05 eV per atom and volumes by 1.5% on average. Its competing phases and elements may have used any of our builds. Put on one zero, their energies agreed within 0.13 meV per atom in nine of ten, but about one magnetic run in fifty ended in another state."}, "notes": ["A learned potential took the relaxation's first steps, and DFT finished it. No distortion of lower symmetry was looked for, except any that an order of spins or orbitals brings, so the crystal may be unstable against one.", "The values with spin–orbit coupling rest on a further run, with no atom moved. All the others leave it out.", "The hull is built from a list of measured and predicted phases of these elements, in the same method. Most of those were relaxed by a learned potential and then loosely by DFT, which in a few left the potential's cell as it was.", "A label such as Sr1 counts that element's sites, in the structure's order.", "The formation energy is relative to fcc Sr (ferromagnetic in r²SCAN, unlike the real metal; the moments lower that metal by about 8 meV per Sr atom), fcc Ca and grey Sn.", "Our list of phases has no other structure of this formula, so none was compared."], "caution": "Some of these results are doubtful; see the notes after them.", "values": {"formation_energy_eV_per_atom": -0.734, "energy_above_hull_meV_per_atom": 64, "cohesive_energy_eV_per_atom": 3.17, "band_gap_eV": 0.2, "gap_is_direct": true, "least_direct_gap_eV": 0.2, "density_g_per_cm3": 3.91, "volume_Å3_per_atom": 34.67, "magnetic_order": "none", "formation_energy_with_spin_orbit_eV_per_atom": -0.735, "band_gap_with_spin_orbit_eV": 0.17, "least_direct_gap_with_spin_orbit_eV": 0.17, "dimensions_of_bonding": 3, "is_polar": false, "nearest_neighbours_Å": {"Sn–Sn": 3.05, "Ca–Sn": 3.16, "Sr–Sn": 3.55}, "neighbours": {"Sr1": "6 Sn (2 at 3.68 and 4 at 3.72 Å) [octahedron]", "Sr2": "6 Sn (4 at 3.55 and 2 at 4.13 Å), 1 Sr at 3.74 Å and 6 Ca (4 at 3.75 and 2 at 4.22 Å) [2 more Sn at 4.55 Å]", "Ca": "4 Sn (1 at 3.16, 1 at 3.18 and 2 at 3.20 Å), 3 Ca (1 at 3.50 and 2 at 3.79 Å) and 3 Sr (2 at 3.75 and 1 at 4.22 Å)", "Sn1": "1 Sn at 3.05 Å, 2 Ca at 3.18 Å and 6 Sr (4 at 3.55 and 2 at 3.72 Å)", "Sn2": "6 Ca (2 at 3.16 and 4 at 3.20 Å) and 3 Sr (1 at 3.68 and 2 at 4.13 Å) [2 more Sr at 4.55 Å]"}, "lowest_mixture_of_other_formulas": [{"formula": "SrCaSn", "space_group": "Pnma", "share_of_atoms": 0.818, "formation_energy_eV_per_atom": -0.808, "structure_is_from": "the Materials Project"}, {"formula": "CaSn", "space_group": "Cmcm", "share_of_atoms": 0.182, "formation_energy_eV_per_atom": -0.75, "structure_is_from": "the Materials Project"}], "energy_above_that_mixture_meV_per_atom": 64}, "structure": {"cell": {"a": 5.211, "b": 8.359, "c": 17.514}, "sites": [["Sr", "2a", 0, 0, 0], ["Sr", "4j", 0.5, 0, 0.3931], ["Ca", "8l", 0, 0.2907, 0.3261], ["Sn", "4h", 0, 0.1827, 0.5], ["Sn", "4i", 0, 0, 0.2103]], "relaxed_in": "r²SCAN", "before_relaxation": {"source": "a calculated one from the Alexandria database", "space_group": "Immm", "cell": {"a": 5.211, "b": 8.41, "c": 17.542}, "sites": [["Sr", "2a", 0, 0, 0], ["Sr", "4j", 0.5, 0, 0.3917], ["Ca", "8l", 0, 0.2915, 0.3261], ["Sn", "4h", 0, 0.1838, 0.5], ["Sn", "4i", 0, 0, 0.2109]]}}, "notes_on_the_results": {"notes": ["With a gap as narrow as this crystal's, r²SCAN can put the wrong valley lowest, as it does in Ge.", "No moments survive from a start with parallel spins.", "The band gap is direct, at the zone-boundary point k = (0, 0.5, 0.5). Here k is in the reciprocal axes of the conventional cell.", "Spin–orbit coupling changes the gap by at most a third, and on average narrows the direct gaps by under a third of the least one, so the bands are taken not to be inverted by it.", "In r²SCAN, a gap as narrow as this crystal's is often half the real one, or less."]}, "run_times": {"relaxation_and_ground_state": ["The learned potential PET-MAD, first guess at the structure, which DFT may not use (11 atoms): 15 s on 4 vCPUs (AMD EPYC).", "r²SCAN single point, 5 runs (11 atoms): from 10 s (45 k-points, light settings) to 29 s (120 k-points) on 4 vCPUs (Intel Xeon), summing to 1.7 min.", "r²SCAN relaxation (11 atoms, 120 k-points, 6 steps): 8 s on 16 vCPUs (AMD EPYC).", "r²SCAN single point with band energies (11 atoms, 60 k-points, bands at 79 k-points): 20 s on 16 vCPUs (Intel Xeon).", "r²SCAN single point with band energies (11 atoms, 60 k-points, bands at 21 k-points): 24 s on 4 vCPUs (Intel Xeon).", "r²SCAN+SOC single point with band energies, 2 runs (11 atoms, 45 k-points): 8 s (bands at 9 k-points) and 11 s (with a search for the band edges over many further k-points) on 16 vCPUs (AMD EPYC).", "Together these used 22 vCPU-minutes."]}}